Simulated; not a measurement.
{"formula": "Rh2Ga5", "space_group": "C2/c", "property": "electric field gradients and quadrupole couplings", "method": {"name": "r²SCAN", "program": "dft", "known_error": "In our tests on 74 crystals, 83 quadrupole couplings of various elements lay typically 10% from the measured ones, and within 25% four times in five, though small ones can be far off."}, "notes": ["The gradients are for atoms at rest. Vzz is the tensor's principal value of largest size. A coupling is the size of eQVzz/h, for the isotope's tabulated quadrupole moment Q (Stone, IAEA, INDC(NDS)-0833, 2021). A site's number counts its element's sites in the structure's order."], "caution": "Some of these results are doubtful; see the notes after them.", "values": {"sites": {"Rh": {"Vzz_1e21_V_per_m2": -2.92, "asymmetry": 0.95}, "Ga1": {"Vzz_1e21_V_per_m2": -10.0, "asymmetry": 0.28, "Vzz_axis": "at 16° to its shortest bond (to Rh)", "isotope": "69Ga", "quadrupole_coupling_size_MHz": 41.5, "highest_NQR_line_MHz": 21.0}, "Ga2": {"Vzz_1e21_V_per_m2": -6.49, "asymmetry": 0.58, "Vzz_axis": "at 27° to its shortest bond (to Rh)", "isotope": "69Ga", "quadrupole_coupling_size_MHz": 26.8, "highest_NQR_line_MHz": 14.1}, "Ga3": {"Vzz_1e21_V_per_m2": 13.9, "asymmetry": 0.76, "Vzz_axis": "at 84° to its shortest bond (to Rh)", "isotope": "69Ga", "quadrupole_coupling_size_MHz": 57.4, "highest_NQR_line_MHz": 31.3}}}, "structure": {"cell": {"a": 13.062, "b": 4.752, "c": 7.368, "beta": 103.77}, "sites": [["Rh", "8f", 0.1079, 0.1451, 0.0719], ["Ga", "4e", 0, 0.834, 0.25], ["Ga", "8f", 0.0798, 0.3484, 0.4207], ["Ga", "8f", 0.2297, 0.0698, 0.8465]], "relaxed_in": "r²SCAN", "starting_structure": "a calculated one from the Alexandria database"}, "ground_state": {"method": "r²SCAN", "program": "dft", "energy_above_hull_meV_per_atom": 12, "magnetic_order": "none"}, "notes_on_the_results": {"notes": ["By Löwdin's projections, Ga1's p orbital along the axis of Vzz holds 0.78 electrons, and the two across it 0.63 each on average; Ga2's p orbital along the axis of Vzz holds 0.75 electrons, and the two across it 0.64 each on average; Ga3's p orbital along the axis of Vzz holds 0.49 electrons, and the two across it 0.73 each on average. These counts move charge from anions to cations, so they compare only between sites with like neighbours, and to about 0.03 electron. In our tests such counts followed large changes of a gradient, but not always those of about 10%.", "At Rh, a coarser mesh of k-points may change the gradient by up to a quarter, or by 0.04 × 10²¹ V/m² where it is small.", "Where the asymmetry is near 1, Vzz's sign and axis say little.", "The remaining notes are on the crystal's structure and ground state.", "Learned potentials relaxed some other structures of this formula and put them higher, and DFT didn't calculate them, so one may still be lower."]}, "run_times": {"this_property": ["r²SCAN single point with electric field gradients, 2 runs (14 atoms): 15 s (432 k-points) and 29 s (972 k-points) on 16 vCPUs (AMD EPYC).", "r²SCAN single point (14 atoms, 432 k-points): 27 s on 16 vCPUs (AMD EPYC).", "Together these used 19 vCPU-minutes."]}}